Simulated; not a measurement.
{"formula": "Zn5SeS4", "space_group": "I-4m2", "property": "surface energy and band edges", "of": {"face": "(0 0 1)", "termination": "half a plane of Zn, with S at 1.33 Å, Zn at 2.66 Å, S at 3.99 Å, Zn at 5.32 Å and Se at 6.80 Å beneath it as cut"}, "method": {"name": "r²SCAN on a slab, with HSE06 for the band edges that are marked so", "program": "dft", "known_error": "In our tests on ten faces, ionisation energies were on average 0.4 eV off in HSE06 and 0.8 in r²SCAN, and up to 1.1 and 1.7 too low (MgO), and seven faces' affinities 0.3 and 0.4 eV off on average, and up to 0.9 and 1.2; the surface energy is untested."}, "notes": ["The cut leaves half of one plane on each side, and a face that ends in a whole plane can have very different values.", "The cut breaks 13.5 Zn–S (2.34 Å) bonds per nm², for the two new faces together.", "The slab is bare and stoichiometric. A learned potential (PET-OMat) chose its cut and starting positions, from which r²SCAN relaxed it, with its middle held. A reconstruction may have been missed.", "The remaining notes are on the crystal's structure and ground state.", "The gap in r²SCAN is typically 20 to 30% too narrow, by our tests."], "caution": "Some of these results are doubtful; see the notes after them.", "values": {"surface_energy_J_per_m2": 0.77, "ionisation_energy_eV": 5.72, "electron_affinity_eV": 3.29, "ionisation_energy_hse06_eV": 6.08, "electron_affinity_hse06_eV": 3.03, "gap_at_face_eV": 2.43, "tensile_surface_stress_averaged_over_directions_N_per_m": -0.4, "outer_atoms_move_out_from_slab_middle_A": {"Zn": -1.06}}, "structure": {"cell": {"a": 3.851, "c": 27.201}, "sites": [["Zn", "2a", 0, 0, 0], ["Zn", "4e", 0, 0, 0.1957], ["Zn", "4e", 0, 0, 0.4022], ["Se", "2c", 0, 0.5, 0.25], ["S", "4f", 0, 0.5, 0.0489], ["S", "4f", 0, 0.5, 0.6468]], "relaxed_in": "r²SCAN", "starting_structure": "a calculated one from the Materials Project", "slab": {"atoms": 40, "thickness_A": 27.2, "surface_cell": {"a": 5.45, "b": 5.45, "gamma": 90.0}}}, "ground_state": {"method": "r²SCAN", "program": "dft", "energy_above_hull_meV_per_atom": 6, "magnetic_order": "none"}, "notes_on_the_results": {"notes": ["Relaxing moves Zn atoms by up to 1.1 Å, so the values are of a face that has rearranged, and may no longer end as it was cut.", "Another cut of this face gives 0.71 J/m², as the mean of its two sides.", "Another cut of this face gives 0.77 J/m², as the mean of its two sides."]}, "run_times": {"this_property": ["The learned potential PET-OMat, first guess at the structure, which DFT may not use (10 atoms): 7 s on 4 vCPUs (AMD EPYC).", "The learned potential PET-OMat, screening and relaxations of candidate slabs, 4 runs (at most 128 atoms): from 34 s (1 face) to 5.9 min (14 faces) on 16 vCPUs, summing to 8.2 min.", "r²SCAN relaxation in a fixed cell, 9 runs (cell with vacuum): from 9 s (20 atoms, 9 k-points, 3 steps) to 79 s (90 atoms, 5 k-points, 5 steps) on 16 vCPUs (AMD EPYC), summing to 5.0 min.", "r²SCAN relaxation in a fixed cell (20 atoms, 9 k-points, cell with vacuum, 3 steps): 20 s on 4 vCPUs (AMD EPYC).", "r²SCAN single point, 16 runs: from 16 s (40 atoms, 16 k-points, cell with vacuum) to 5.1 min (50 atoms, 60 k-points, cell with vacuum) on 16 vCPUs (AMD EPYC), summing to 17 min.", "r²SCAN single point, 10 runs: from 12 s (20 atoms, 9 k-points, cell with vacuum) to 35 s (20 atoms, 16 k-points, cell with vacuum) on 4 vCPUs (AMD EPYC), summing to 4.0 min.", "r²SCAN single point with band energies, 5 runs (cell with vacuum): from 53 s (40 atoms, 16 k-points, bands at 28 k-points) to 3.5 min (90 atoms, 6 k-points, bands at 15 k-points) on 16 vCPUs (AMD EPYC), summing to 9.8 min.", "r²SCAN single point with band energies (10 atoms, 49 k-points, bands at 1 k-point): 9 s on 4 vCPUs (AMD EPYC).", "HSE06 single point (10 atoms, 49 k-points): 15 s on 16 vCPUs (AMD EPYC).", "HSE06 single point, 5 runs (cell with vacuum): from 1.9 min (20 atoms, 9 k-points) to 67 min (60 atoms, 3 k-points) on 16 vCPUs (AMD EPYC), summing to 2.0 h.", "Together these used 43 vCPU-hours.", "These runs were for 7 cuts of its faces together."]}}